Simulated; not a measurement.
{"formula": "NiPt2", "space_group": "I4/mmm", "property": "surface energy and work function", "of": {"face": "(0 0 1)", "termination": "Pt, with Ni at 1.73 Å beneath it as cut"}, "method": {"name": "r²SCAN on a slab", "program": "dft", "known_error": "In our r²SCAN tests on four faces of Fe and Ni, work functions were 0.25 to 1.0 eV too low, and Fe's mean surface energy matched measurement; other magnets' are untested."}, "notes": ["The slab was started in the crystal's magnetic order, and no other was tried at the face.", "The surface stress is rough: in our test on one face of a metal, it went from 0.8 to 1.9 N/m with the mesh and the thickness.", "The moments are sizes, for each element's outermost atoms, however deep those lie. Each is within a sphere whose radius is about 0.4 of its atom's shortest bond, so a change in that bond at the face changes the value by that alone.", "The cut breaks 53.3 Pt–Pt (2.84 Å) bonds per nm², for the two new faces together.", "The slab is bare and stoichiometric. A learned potential (PET-OMat) chose its cut and starting positions, from which r²SCAN relaxed it. A reconstruction may have been missed, and no other thickness was tried.", "The values leave out spin–orbit coupling.", "The remaining notes are on the crystal's structure and ground state.", "r²SCAN can give a metal moments that are too large, or that the real one lacks, and can choose the wrong order."], "structure": {"cell": {"a": 2.738, "c": 11.101}, "sites": [["Ni", "2a", 0, 0, 0], ["Pt", "4e", 0, 0, 0.3438]], "relaxed_in": "r²SCAN", "starting_structure": "a calculated one from the Alexandria database", "slab": {"atoms": 9, "thickness_A": 16.7, "surface_cell": {"a": 2.74, "b": 2.74, "gamma": 90.0}}}, "values": {"surface_energy_J_per_m2": 1.81, "work_function_eV": 5.51, "tensile_surface_stress_averaged_over_directions_N_per_m": 3.6, "outer_atoms_move_out_from_slab_middle_A": {"Pt": -0.01}, "moment_within_spheres_of_topmost_atoms_μB": {"Pt": 0.37, "Ni": 1.13}, "their_moment_within_spheres_in_the_crystal_μB": {"Pt": 0.34, "Ni": 1.08}}, "ground_state": {"method": "r²SCAN", "program": "dft", "energy_above_hull_meV_per_atom": 0, "magnetic_order": "ferromagnetic"}, "run_times": {"this_property": ["The learned potential PET-OMat, first guess at the structure, which DFT may not use (3 atoms): 12 s on 4 vCPUs (AMD EPYC).", "The learned potential PET-OMat, screening and relaxations of candidate slabs, 3 runs (at most 96 atoms): from 19 s (1 face) to 1.7 min (13 faces) on 16 vCPUs, summing to 2.4 min.", "r²SCAN relaxation in a fixed cell, 4 runs (spin-polarised, cell with vacuum): from 8 s (9 atoms, 196 k-points, 4 steps) to 1.7 min (12 atoms, 98 k-points, 4 steps) on 16 vCPUs, summing to 4.7 min.", "r²SCAN single point, 4 runs (spin-polarised): from 25 s (6 atoms, 2,500 k-points) to 3.6 min (24 atoms, 100 k-points, cell with vacuum) on 16 vCPUs, summing to 5.9 min.", "r²SCAN single point, 4 runs (spin-polarised): from 50 s (3 atoms, 4,800 k-points) to 96 s (3 atoms, 5,000 k-points) on 4 vCPUs, summing to 5.2 min.", "Together these used 3.8 vCPU-hours.", "These runs were for 4 cuts of its faces together."]}}